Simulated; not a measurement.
{"material": "amorphous SiO₂/largely crystalline HfO₂ with an oxide layer of 50% Cs and 50% Nb", "family": "dipole layers between amorphous silica and largely crystalline hafnia", "design": {"dopant": "Cs", "codopant": "Nb", "share": 50}, "added_cations_1e14_per_cm2": {"Cs": 3.63, "Nb": 3.63}, "method": "Learned potentials made this structure. NEP89 quenched the two films, and PET-MAD relaxed them, and then, with every mass set to 25 u, melted the middle of the stack at 5000 K, held it at 3200 K for 4.5 ps, cooled it to 1400 K in 9 ps and then to 100 K, and relaxed it. r²SCAN at 500 eV (PAW, Γ point, dipole correction) then relaxed it for up to 12 steps, towards 0.12 eV/Å. Atoms tagged 0 stayed where the potentials put them, and those tagged 2 moved as one body. The undoped stacks' and crystalline oxides' values were calculated beforehand in the DFT code, with the same PAW files. A threshold shift is the vacuum step of a blank, which is the same stack with a layer of HfO₂, less this stack's.", "check_against_measurements": "This method missed its check: for six elements, differences between mean shifts were 0.32 V off, where 0.25 was allowed and predicting no change gives 0.44. That supports a large change's direction, and not its size. The other quantities are unchecked. No measured shift was compared for Cs. No measured shift was compared for Nb.", "limits": "There is no silicon channel, gate metal or fixed charge, and the layer was put at the interface by hand. The potentials have no explicit long-range electrostatics. PET-MAD's energies favour large dipoles more than r²SCAN's do, so it probably exaggerates differences between layers. The slab's free faces can set its gap. The melt's height is fixed by an assumed volume for each oxide, which the added thickness mostly repeats.", "note": "This is one small glass. Its step scatters from glass to glass by 0.6 to 1.2 V, depending on the layer, so only the mean of many is a prediction. A state's shares are as the DFT code divides it among the atoms, and another division would give other shares.", "zero_of_the_shifts": "The blank only adds HfO₂ to HfO₂, which should shift nothing, yet its vacuum step lies 0.26 ± 0.05 V from that of the stack with no layer, for an unknown cause. So the zero of these shifts is unsure by about that much, and those from the blank were mostly more negative than the measured ones.", "threshold_shift_of_all_cells_V": {"mean": -1.12, "standard_error": 0.103, "cells": 126, "mean_from_the_stack_with_no_layer": -0.86}, "r2SCAN": {"vacuum_step_hafnia_less_silica_eV": 0.555, "slab_gap_eV": 2.534, "highest_filled_state_shares": {"Si": 0.0, "O": 0.95, "Hf": 0.05, "Cs": 0.0, "Nb": 0.0}, "lowest_empty_state_shares": {"Si": 0.02, "O": 0.29, "Hf": 0.01, "Cs": 0.0, "Nb": 0.68}, "threshold_shift_V": -2.028, "largest_force_left_eV_per_angstrom": 0.115, "dopants": {"Cs": {"effective_coordination_number": 5.13, "oxygen_bond_angstrom": 3.064, "share_of_its_oxygens_on_Si": 0.4, "share_of_its_oxygens_on_Hf": 0.5}, "Nb": {"effective_coordination_number": 4.03, "oxygen_bond_angstrom": 1.894, "share_of_its_oxygens_on_Si": 0.19, "share_of_its_oxygens_on_Hf": 0.5}}, "Si_O_Si_bridges": 45, "oxygens_on_one_Si": 6, "O_O_bonds": 0}, "structure_from_the_learned_potentials": {"cell_angstrom": [10.5, 10.5, 30.0], "elements": "Si Si O O O O O Si O O Si O O O Si O O O Si O O Si Si O O O O Si O O O O Si O Si O Si O Si O O O O O Si O Si Si Si O O Si Si O O O O O O Si O O O O O Si O Si Si O Si O O O O Hf O Hf Hf Hf O O O O O O Hf Hf Hf O O O Hf Hf Hf O O O O O Hf O O O O Hf Hf O O Hf O Hf O O O Hf Hf O O O Hf Hf O O Hf O Hf Hf O Hf O Hf O O O O O O O O O O O O Cs O O O Nb O O O O Cs Nb O O Nb Nb Cs Cs O O O", "tags": "00011101010000001100100100011011000111101101111110000000010110110001011022212212211211211212211211212222111122221212121212111122212211111111222211111111111111111111", "positions_angstrom": [[7.484, 8.54, 6.107], [7.099, 0.85, 6.096], [1.597, 6.34, 5.765], [5.451, 0.57, 11.859], [5.491, 4.396, 12.058], [8.169, 0.14, 11.556], [4.735, 9.194, 8.774], [1.861, 9.201, 11.544], [6.748, 2.186, 5.23], [1.627, 2.918, 10.096], [2.865, 2.581, 6.232], [6.34, 3.605, 7.34], [8.898, 7.745, 6.154], [1.711, 3.65, 5.796], [1.023, 4.974, 6.407], [5.766, 0.5, 6.996], [9.253, 2.899, 13.796], [6.761, 9.248, 17.273], [5.43, 6.338, 5.871], [4.28, 2.982, 5.592], [7.008, 2.494, 10.964], [6.027, 9.98, 8.246], [9.657, 0.68, 7.926], [10.024, 1.863, 11.133], [5.428, 6.012, 7.486], [2.886, 7.628, 7.722], [1.308, 4.886, 8.009], [3.969, 4.027, 11.648], [1.31, 6.283, 10.321], [9.919, 5.189, 6.215], [6.621, 0.319, 9.488], [10.326, 2.12, 17.137], [6.574, 5.019, 8.123], [10.076, 2.051, 8.72], [5.82, 3.424, 5.799], [0.425, 5.463, 12.718], [6.809, 0.892, 10.976], [3.644, 2.521, 12.314], [1.624, 6.179, 11.916], [6.456, 7.503, 5.441], [3.634, 1.242, 10.038], [10.037, 4.465, 9.808], [7.07, 8.876, 7.655], [1.868, 7.761, 12.32], [6.857, 4.111, 11.172], [6.628, 4.8, 9.718], [0.078, 0.633, 17.749], [3.888, 1.025, 11.627], [9.669, 0.272, 10.858], [3.097, 2.569, 7.832], [2.08, 8.963, 5.636], [1.762, 10.338, 6.466], [2.645, 7.499, 6.117], [8.332, 1.097, 7.116], [2.472, 10.2, 7.91], [7.482, 9.965, 5.296], [10.321, 6.966, 8.166], [2.451, 8.864, 10.086], [4.007, 6.961, 5.428], [0.445, 5.696, 9.112], [2.869, 10.364, 12.194], [2.395, 1.121, 5.712], [9.538, 10.262, 9.293], [3.955, 3.841, 10.032], [0.201, 0.15, 6.796], [9.241, 6.435, 7.044], [7.943, 5.784, 7.736], [0.027, 2.903, 9.965], [3.154, 8.936, 8.644], [0.329, 9.831, 11.554], [3.055, 2.638, 9.408], [5.884, 4.93, 5.143], [5.568, 4.187, 22.84], [5.57, 7.688, 22.834], [8.095, 0.694, 23.034], [0.01, 7.697, 20.669], [8.092, 7.692, 23.031], [4.311, 0.687, 24.418], [5.388, 0.802, 20.705], [9.561, 4.19, 24.43], [2.841, 7.684, 23.025], [4.203, 7.515, 18.834], [3.813, 0.758, 19.096], [0.32, 0.7, 22.836], [2.419, 2.923, 17.229], [9.436, 5.748, 20.73], [4.312, 4.186, 24.423], [5.402, 4.165, 20.686], [2.752, 9.528, 19.44], [5.601, 2.44, 24.797], [0.385, 9.946, 16.722], [0.317, 4.188, 22.846], [9.561, 7.691, 24.418], [2.691, 5.951, 19.438], [0.032, 4.056, 20.835], [3.162, 2.433, 24.852], [1.448, 9.559, 21.101], [9.459, 2.448, 20.608], [0.353, 9.442, 24.78], [6.723, 9.399, 21.235], [1.729, 9.438, 23.313], [0.319, 7.686, 22.836], [2.845, 0.691, 23.027], [3.162, 9.436, 24.838], [6.745, 5.965, 21.219], [7.874, 9.447, 19.501], [2.774, 2.516, 19.327], [6.592, 2.464, 21.262], [8.411, 5.946, 24.851], [9.564, 0.692, 24.421], [5.572, 0.698, 22.838], [1.725, 2.438, 23.326], [7.191, 6.373, 17.212], [5.6, 9.439, 24.785], [1.199, 4.158, 19.188], [6.977, 5.94, 23.323], [10.468, 0.723, 20.731], [8.092, 4.191, 23.043], [1.467, 7.78, 19.262], [3.162, 5.94, 24.849], [5.287, 7.655, 20.801], [6.98, 9.442, 23.322], [9.388, 9.499, 20.971], [1.786, 6.024, 17.351], [7.886, 5.962, 19.428], [4.174, 2.502, 20.813], [4.31, 7.685, 24.413], [1.725, 5.935, 23.325], [8.414, 9.441, 24.849], [0.764, 3.958, 17.187], [0.351, 5.942, 24.797], [6.977, 2.442, 23.328], [1.463, 5.941, 21.126], [9.324, 4.954, 17.915], [6.684, 7.669, 19.356], [4.203, 9.382, 20.813], [4.154, 5.987, 20.927], [1.252, 0.736, 18.975], [9.145, 7.723, 19.164], [1.507, 2.386, 21.113], [8.413, 2.44, 24.857], [5.601, 5.939, 24.79], [0.353, 2.437, 24.8], [2.841, 4.187, 23.04], [8.746, 9.852, 14.699], [1.903, 7.853, 15.162], [9.837, 7.524, 16.312], [9.338, 0.281, 18.757], [1.364, 7.958, 16.799], [8.071, 5.59, 14.646], [2.963, 5.214, 12.141], [8.103, 4.702, 11.992], [6.635, 0.502, 19.254], [7.322, 2.384, 17.358], [5.74, 7.762, 17.391], [10.33, 4.788, 15.482], [6.664, 4.421, 19.172], [8.907, 5.978, 16.35], [9.329, 4.603, 13.544], [3.456, 0.344, 15.471], [3.8, 5.132, 15.222], [4.964, 7.604, 15.818], [2.729, 9.088, 17.442], [3.826, 4.285, 19.112]]}, "structure_after_r2SCAN": {"cell_angstrom": [10.5, 10.5, 30.0], "elements": "Si Si O O O O O Si O O Si O O O Si O O O Si O O Si Si O O O O Si O O O O Si O Si O Si O Si O O O O O Si O Si Si Si O O Si Si O O O O O O Si O O O O O Si O Si Si O Si O O O O Hf O Hf Hf Hf O O O O O O Hf Hf Hf O O O Hf Hf Hf O O O O O Hf O O O O Hf Hf O O Hf O Hf O O O Hf Hf O O O Hf Hf O O Hf O Hf Hf O Hf O Hf O O O O O O O O O O O O Cs O O O Nb O O O O Cs Nb O O Nb Nb Cs Cs O O O", "tags": "00011101010000001100100100011011000111101101111110000000010110110001011022212212211211211212211211212222111122221212121212111122212211111111222211111111111111111111", "positions_angstrom": [[7.484, 8.54, 6.107], [7.099, 0.85, 6.096], [1.597, 6.34, 5.765], [5.489, 0.622, 11.838], [5.479, 4.418, 12.045], [8.178, 0.16, 11.516], [4.735, 9.194, 8.774], [1.899, 9.218, 11.56], [6.748, 2.186, 5.23], [1.628, 2.9, 10.081], [2.865, 2.581, 6.232], [6.34, 3.605, 7.34], [8.898, 7.745, 6.154], [1.711, 3.65, 5.796], [1.023, 4.974, 6.407], [5.766, 0.5, 6.996], [9.06, 3.479, 14.166], [6.619, 10.486, 17.159], [5.43, 6.338, 5.871], [4.28, 2.982, 5.592], [7.062, 2.545, 10.963], [6.027, 9.98, 8.246], [9.657, 0.68, 7.926], [10.039, 1.856, 11.143], [5.428, 6.012, 7.486], [2.886, 7.628, 7.722], [1.308, 4.886, 8.009], [3.961, 4.047, 11.644], [1.349, 6.307, 10.276], [9.919, 5.189, 6.215], [6.625, 0.352, 9.463], [10.21, 3.31, 17.005], [6.574, 5.019, 8.123], [10.076, 2.051, 8.72], [5.82, 3.424, 5.799], [0.371, 5.578, 12.634], [6.834, 0.94, 10.95], [3.644, 2.536, 12.286], [1.623, 6.207, 11.874], [6.456, 7.503, 5.441], [3.676, 1.263, 10.02], [10.047, 4.466, 9.804], [7.07, 8.876, 7.655], [1.946, 7.764, 12.319], [6.867, 4.17, 11.187], [6.609, 4.811, 9.707], [-0.11, 1.825, 17.63], [3.921, 1.042, 11.614], [9.691, 0.262, 10.854], [3.097, 2.569, 7.832], [2.08, 8.963, 5.636], [1.762, 10.338, 6.466], [2.645, 7.499, 6.117], [8.332, 1.097, 7.116], [2.472, 10.2, 7.91], [7.482, 9.965, 5.296], [10.321, 6.966, 8.166], [2.469, 8.866, 10.087], [4.007, 6.961, 5.428], [0.448, 5.695, 9.114], [2.904, 10.389, 12.162], [2.395, 1.121, 5.712], [9.55, 10.255, 9.28], [3.936, 3.876, 10.021], [0.201, 0.15, 6.796], [9.241, 6.435, 7.044], [7.943, 5.784, 7.736], [0.028, 2.9, 9.976], [3.154, 8.936, 8.644], [0.364, 9.829, 11.518], [3.065, 2.649, 9.412], [5.884, 4.93, 5.143], [5.394, 5.417, 22.689], [5.396, 8.918, 22.682], [7.922, 1.924, 22.883], [-0.148, 8.924, 20.515], [7.919, 8.922, 22.88], [4.138, 1.917, 24.266], [5.214, 2.026, 20.556], [9.387, 5.42, 24.278], [2.668, 8.914, 22.873], [4.053, 8.724, 18.648], [3.642, 1.98, 18.952], [0.147, 1.93, 22.684], [2.306, 4.149, 17.07], [9.276, 6.962, 20.549], [4.139, 5.415, 24.271], [5.261, 5.388, 20.529], [2.576, 10.745, 19.279], [5.428, 3.669, 24.646], [0.134, 11.093, 16.627], [0.143, 5.417, 22.695], [9.388, 8.92, 24.267], [2.539, 7.174, 19.3], [-0.123, 5.274, 20.692], [2.988, 3.663, 24.7], [1.279, 10.778, 20.94], [9.305, 3.674, 20.462], [0.179, 10.672, 24.629], [6.548, 10.612, 21.075], [1.556, 10.668, 23.162], [0.146, 8.916, 22.684], [2.672, 1.92, 22.875], [2.989, 10.665, 24.687], [6.587, 7.193, 21.049], [7.698, 10.675, 19.354], [2.625, 3.743, 19.208], [6.422, 3.7, 21.093], [8.238, 7.175, 24.699], [9.391, 1.921, 24.269], [5.398, 1.927, 22.687], [1.552, 3.667, 23.174], [7.025, 7.613, 16.956], [5.427, 10.668, 24.633], [1.053, 5.377, 19.038], [6.804, 7.17, 23.171], [10.295, 1.943, 20.602], [7.919, 5.421, 22.892], [1.311, 8.984, 19.11], [2.989, 7.17, 24.697], [5.132, 8.878, 20.646], [6.806, 10.672, 23.17], [9.216, 10.722, 20.824], [1.608, 7.242, 17.165], [7.733, 7.195, 19.266], [4.006, 3.734, 20.675], [4.136, 8.915, 24.261], [1.551, 7.165, 23.174], [8.24, 10.671, 24.698], [0.653, 5.146, 17.045], [0.178, 7.172, 24.645], [6.804, 3.671, 23.176], [1.297, 7.163, 20.973], [9.148, 6.146, 17.718], [6.527, 8.885, 19.179], [4.026, 10.585, 20.641], [3.981, 7.225, 20.778], [1.08, 1.93, 18.824], [9.002, 8.957, 18.992], [1.344, 3.611, 20.96], [8.24, 3.67, 24.705], [5.427, 7.169, 24.638], [0.18, 3.667, 24.648], [2.668, 5.416, 22.889], [8.366, 10.991, 14.737], [1.704, 9.124, 14.975], [9.654, 8.553, 15.979], [9.144, 1.523, 18.624], [1.162, 9.162, 16.618], [7.884, 6.263, 14.511], [2.936, 5.217, 12.132], [8.062, 4.863, 11.983], [6.462, 1.734, 19.11], [7.165, 3.577, 17.196], [5.581, 9.007, 17.23], [10.209, 5.792, 15.305], [6.508, 5.665, 18.985], [8.683, 7.039, 16.124], [9.196, 5.12, 13.635], [2.938, 1.721, 15.34], [3.628, 6.505, 15.02], [4.853, 8.916, 15.628], [2.528, 10.287, 17.267], [3.679, 5.507, 18.976]]}, "run_times": ["melt and quench of 2 cells with the learned potential PET-MAD, 64 runs (164 atoms): 2,175 to 7,073 s each on 4 vCPUs (AMD EPYC, Intel Xeon).", "r²SCAN relaxation, 127 runs (164 atoms): 113 to 1,420 s each on 16 vCPUs (AMD EPYC, Intel Xeon).", "HSE06 single point, 4 runs (164 atoms): 481 to 994 s each on 16 vCPUs (AMD EPYC, Intel Xeon)."]}